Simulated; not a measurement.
{"formula": "Y4Co2InGe4", "space_group": "C2/m", "property": "surface energy and work function", "of": {"face": "(2 0 1)", "termination": "Y, with Ge at 0.46 Å beneath it as cut"}, "method": {"name": "r²SCAN on a slab", "program": "dft", "known_error": "In our r²SCAN tests on four faces of Fe and Ni, work functions were 0.25 to 1.0 eV too low, and Fe's mean surface energy matched measurement; other magnets' are untested."}, "notes": ["The slab was started in the crystal's magnetic order, and no other was tried at the face.", "The surface stress is rough: in our test on one face of a metal, it went from 0.8 to 1.9 N/m with the mesh and the thickness.", "The moments are sizes, for each element's outermost atoms, however deep those lie. Each is within a sphere whose radius is about 0.4 of its atom's shortest bond, so a change in that bond at the face changes the value by that alone.", "The cut breaks 15.8 Y–Ge (3.05 to 3.19 Å), 13.8 Y–Y (3.54 to 3.77 Å), 7.9 Y–In (3.41 Å), 3.9 In–Ge (3.15 Å), 3.9 Y–Co (3.04 Å) and 2.0 Ge–Ge (2.54 Å) bonds per nm², for the two new faces together.", "The slab is bare and stoichiometric. A learned potential (PET-OMat) chose its cut and starting positions, from which r²SCAN relaxed it. A reconstruction may have been missed, and no other thickness was tried.", "The remaining notes are on the crystal's structure and ground state.", "r²SCAN can give a metal moments that are too large, or that the real one lacks, and can choose the wrong order."], "structure": {"cell": {"a": 15.409, "b": 4.237, "c": 7.06, "beta": 108.38}, "sites": [["Y", "4i", 0.3468, 0, 0.0575], ["Y", "4i", 0.4079, 0, 0.6087], ["Co", "4i", 0.2196, 0, 0.6302], ["In", "2a", 0, 0, 0], ["Ge", "4i", 0.0679, 0, 0.6588], ["Ge", "4i", 0.2062, 0, 0.2704]], "relaxed_in": "r²SCAN", "starting_structure": "a calculated one from the Open Quantum Materials Database", "slab": {"atoms": 66, "thickness_A": 12.9, "surface_cell": {"a": 4.24, "b": 23.96, "gamma": 90.0}}}, "values": {"surface_energy_J_per_m2": 1.22, "work_function_eV": 3.04, "tensile_surface_stress_averaged_over_directions_N_per_m": 1.0, "outer_atoms_move_out_from_slab_middle_A": {"Y": -0.1}, "moment_within_spheres_of_topmost_atoms_μB": {"Co": 1.4}, "their_moment_within_spheres_in_the_crystal_μB": {"Co": 1.27}}, "ground_state": {"method": "r²SCAN", "program": "dft", "energy_above_hull_meV_per_atom": 0, "magnetic_order": "antiferromagnetic"}, "run_times": {"this_property": ["The learned potential PET-OMat, first guess at the structure, which DFT may not use (22 atoms): 5 s on 4 vCPUs (AMD EPYC).", "The learned potential PET-OMat, screening and relaxations of candidate slabs, 4 runs: from 9 s (at most 104 atoms) to 5.7 min (at most 96 atoms, 14 faces) on 16 vCPUs, summing to 7.0 min.", "r²SCAN relaxation in a fixed cell, 4 runs (spin-polarised, cell with vacuum): from 2.8 min (22 atoms, 54 k-points, 5 steps) to 7.1 min (66 atoms, 18 k-points, 6 steps) on 16 vCPUs (Intel Xeon), summing to 21 min.", "r²SCAN single point, 8 runs (spin-polarised): from 83 s (44 atoms, 260 k-points) to 9.3 min (66 atoms, 32 k-points, cell with vacuum) on 16 vCPUs, summing to 35 min.", "Together these used 17 vCPU-hours.", "These runs were for 4 cuts of its faces together."]}}